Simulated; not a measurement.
{"formula": "KAgPb2", "space_group": "Cmcm", "property": "plasma frequency and Fermi velocity", "method": {"name": "r²SCAN", "program": "The DFT code and BoltzTraP2 26.3.1", "known_error": "In our tests on 28 metals, its plasma frequencies missed the measured ones by 13% in the median and were mostly too high, most of all in the magnets Fe and FeSn, at 1.7 and 2.6 times the measured."}, "notes": ["BoltzTraP2 interpolated the bands from 168 irreducible k-points. The sums over the Fermi surface are at 300 K, without spin–orbit coupling. The plasma frequency is Drude's, unscreened. All electrons are taken to have one mean free path λ, which isn't calculated. Correlations that make electrons heavier are left out."], "values": {"plasma_frequency_eV": 3.26, "rms_fermi_velocity_1e5_m_per_s": 7.14, "resistivity_times_mean_free_path_1e-16_ohm_m2": 34.4, "lowest_plasma_frequency_eV": 2.71, "highest_plasma_frequency_eV": 3.56, "resistivity_times_mean_free_path_along_best_axis_1e-16_ohm_m2": 28.8, "resistivity_times_mean_free_path_along_worst_axis_1e-16_ohm_m2": 47.2}, "structure": {"cell": {"a": 4.815, "b": 12.443, "c": 8.11}, "sites": [["K", "4c", 0, 0.0615, 0.25], ["Ag", "4c", 0, 0.7888, 0.25], ["Pb", "8f", 0, 0.3497, 0.0535]], "relaxed_in": "r²SCAN", "starting_structure": "a calculated one from the Alexandria database"}, "ground_state": {"method": "r²SCAN", "program": "dft", "energy_above_hull_meV_per_atom": 32, "magnetic_order": "none"}, "notes_on_the_results": {"notes": ["The plasma frequency is 3.56 eV along a, 3.45 along c and 2.71 along b, with a root mean square of 3.26. On their own k-mesh, these sums have 0.24 states per eV and atom at the Fermi level.", "The resistivity times λ is 28.8 × 10⁻¹⁶ Ω m² along c, 32.0 along a and 47.2 along b, with a harmonic mean of 34.4."]}, "run_times": {"this_property": ["r²SCAN single point with band energies (8 atoms, 192 k-points, bands at 66 k-points): 31 s on 4 vCPUs (Intel Xeon).", "r²SCAN single point with band energies, 2 runs (8 atoms, 192 k-points): 14 s (bands at 168 k-points) and 19 s (bands at 320 k-points) on 16 vCPUs (Intel Xeon).", "BoltzTraP2, band interpolation and Boltzmann transport, 2 runs (8 atoms, 5 bands): 6 s (66 irreducible k-points) and 6 s (168 irreducible k-points) on 4 vCPUs (Intel Xeon).", "Together these used 12 vCPU-minutes."]}}